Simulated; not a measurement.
{"formula": "BaTiO3", "space_group": "P6_3/mmc", "property": "Seebeck coefficient against doping and temperature", "of": {"carriers": "electrons"}, "method": {"name": "Boltzmann equation at a constant relaxation time, on HSE06's bands with spin–orbit coupling, as our own script fitted them to its levels and r²SCAN's", "program": "The DFT code and BoltzTraP2 26.3.1", "known_error": "In our only tests with gaps over 1 eV in r²SCAN, on three oxides and TiCoSb, whose gaps reach 2.2 eV, it fell short of all 14 measured coefficients, typically by a third. Our checks add no k-points between the lines that a note describes, so a value can occasionally be off by several times what they show, above all where many bands cross near an edge, as in a supercell."}, "notes": ["Each mass is that of one parabolic band with as many electrons and the same conductivity or Seebeck coefficient.", "The values without an axis are for grains of all orientations side by side.", "While one sign of carrier conducts, the coefficient depends on how the relaxation time changes with energy, and not on its length. The second set of values has scattering in proportion to the density of states, which in doped crystals missed measurements by more, nearly always falling short, and sometimes had the wrong sign.", "Doping only moves the Fermi level in the static crystal's bands, which is crude at 10²¹ per cm³. Phonon drag and polarons are left out, and whether the crystal can be so doped or so heated isn't calculated.", "The remaining notes are on the crystal's structure and ground state.", "The crystal lies 8 meV per atom above another structure of this formula, a measured one (COD 9016624) in space group R3m.", "A real form can lie above another if it is made at high pressure or temperature. DFT can also misrank two forms, as r²SCAN puts rutile above anatase, and hcp Co above bcc.", "The gap in r²SCAN is typically 20 to 30% too narrow, by our tests."], "caution": "Some of these results are doubtful; see the notes after them.", "values": {"net_doping_per_cm3": [1e+18, 1e+19, 1e+20, 1e+21], "seebeck_coefficient_microvolt_per_K": {"300 K": [-448, -254, -97, -57], "600 K": [-559, -363, -188, -114], "900 K": [-661, -464, -281, -163]}, "seebeck_coefficient_with_scattering_by_density_of_states_microvolt_per_K": {"300 K": [-393, -201, null, 31], "600 K": [-482, -285, null, null], "900 K": [-549, -351, -161, -19]}, "seebeck_coefficient_by_axis_microvolt_per_K": {"a": {"300 K": [-447, -254, -96, -66], "600 K": [-563, -368, -195, -130], "900 K": [-675, -479, -296, -180]}, "c": {"300 K": [-448, null, null, null], "600 K": [null, null, null, null], "900 K": [null, null, null, null]}}, "conductivity_over_relaxation_time_1e18_per_ohm_m_s": {"300 K": [0.037, 0.36, 3.2, null], "600 K": [0.029, 0.29, 2.6, null], "900 K": [0.022, 0.22, 2.0, 14]}, "conductivity_over_relaxation_time_by_axis_1e18_per_ohm_m_s": {"a": {"300 K": [0.038, 0.38, 3.3, 18], "600 K": [0.031, 0.3, 2.7, 18], "900 K": [0.024, 0.24, 2.2, 17]}, "c": {"300 K": [0.034, 0.33, null, null], "600 K": [null, null, null, null], "900 K": [null, null, null, null]}}, "fermi_level_above_the_conduction_band_bottom_eV": {"300 K": [-0.07, -0.01, 0.1, 0.29], "600 K": [-0.21, -0.08, 0.06, 0.26], "900 K": [-0.38, -0.2, -0.01, 0.22]}, "conductivity_mass_in_electron_masses": {"300 K": [0.77, 0.78, 0.89, null], "600 K": [0.96, 0.97, 1.1, null], "900 K": [1.3, 1.3, 1.4, 2.0]}, "seebeck_mass_in_electron_masses": {"300 K": [0.7, 0.7, 0.75, 1.9], "600 K": [0.83, 0.84, 0.93, 2.1], "900 K": [1.2, 1.2, 1.4, 2.3]}, "highest_power_factor_over_relaxation_time_1e10_W_per_m_K2_s": {"300 K": null, "600 K": null, "900 K": 38}, "doping_at_that_power_factor_per_cm3": {"300 K": null, "600 K": null, "900 K": 1e+21}, "seebeck_coefficient_at_that_power_factor_microvolt_per_K": {"300 K": null, "600 K": null, "900 K": -163}, "with_a_coefficient_of_at_least_100_microvolt_per_K": {"highest_power_factor_over_relaxation_time_1e10_W_per_m_K2_s": {"300 K": null}, "doping_at_that_power_factor_per_cm3": {"300 K": null}, "seebeck_coefficient_at_that_power_factor_microvolt_per_K": {"300 K": null}}, "gap_of_these_bands_eV": 3.31}, "structure": {"cell": {"a": 5.727, "c": 13.954}, "sites": [["Ba", "2b", 0, 0, 0.25], ["Ba", "4f", "1/3", "2/3", 0.097], ["Ti", "2a", 0, 0, 0], ["Ti", "4f", "1/3", "2/3", 0.6537], ["O", "6h", 0.5179, 0.0358, 0.25], ["O", "12k", 0.1652, 0.3304, 0.5806]], "relaxed_in": "r²SCAN", "starting_structure": "a measured one from the Crystallography Open Database"}, "ground_state": {"method": "r²SCAN", "program": "dft", "energy_above_hull_meV_per_atom": 8, "magnetic_order": "none"}, "notes_on_the_results": {"notes": ["The bands are r²SCAN's, corrected by a fit to HSE06's own levels at 24 k-points. Near the edges the fit misses a point that is left out of it by about 7 meV, on average.", "The bands have a gap of 3.31 eV, against a gap of 2.24 eV in r²SCAN with spin–orbit coupling.", "The sums count the calculated bands' states within 1.2 eV of the band edges, with BoltzTraP2's limit on the Fermi function's argument (fd._FD_XMAX) set to 60. For the second set, our script finds the mean squared velocity at each energy in bins of 0.005 meV, on up to eight randomly shifted k-meshes.", "BoltzTraP2 interpolated the bands from 63 k-points that symmetry leaves distinct, and misses further points near the edges by about 2 meV. The crystal's lattice planes lie up to 14.0 Å apart, so each k-point near a band edge was put on a line of 12 across the zone, at right angles to those planes. As a check, the sums were repeated with lines of half as many, and with a Fourier series that is smoother from one line to the next, each time with other random shifts. That changes the given tables of Seebeck coefficients and conductivities by 5% or less, with a coefficient's size taken as at least 86 μV/K and at most 500. Any that it changes by over 5%, or doesn't give, is null, as is an axis's coefficient wherever its conductivity is. So is any mass or power factor that rests on one, or itself changes by over 10%, or whose best doping isn't settled.", "The highest power factor is sought among the dopings of 10¹⁷ to 10²¹ per cm³ that give the coefficient the carriers' own sign, and leave the Fermi level within 0.5 eV of the gap. At 900 K it is still rising at one of those limits."]}, "run_times": {"this_property": ["r²SCAN+SOC single point with band energies, 3 runs (30 atoms, 32 k-points): from 16 s (bands at 6 k-points) to 29 s (bands at 27 k-points) on 16 vCPUs (AMD EPYC), summing to 74 s.", "Gaussian-process model of a hybrid's correction to the bands, 2 runs: 1 s each on 4 vCPUs (AMD EPYC).", "HSE06+SOC single point with band energies, 3 runs (30 atoms, 18 k-points, bands at 6 k-points, light settings): 2.2 to 2.9 min each on 32 vCPUs (AMD EPYC), summing to 7.5 min.", "r²SCAN+SOC single point with band energies (30 atoms, 32 k-points, bands at 50 k-points): 2.9 min on 16 vCPUs (Intel Xeon).", "BoltzTraP2, band interpolation and Boltzmann transport, 3 runs (30 atoms): from 25 s (24 bands, 36 irreducible k-points) to 29 s (25 bands, 63 irreducible k-points) on 4 vCPUs (AMD EPYC), summing to 83 s.", "Together these used 5.2 vCPU-hours."]}}